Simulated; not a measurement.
{"formula": "Ba2InRuO6", "space_group": "Fm-3m", "property": "surface energy and band edges", "of": {"face": "(1 0 0)", "terminations": ["O, with 2 Ba at 0.09 Å beneath it as cut", "InRuO4, with O at 1.96 Å beneath it as cut"]}, "method": {"name": "r²SCAN on a slab, with HSE06 for the band edges that are marked so", "program": "dft", "known_error": "Magnets with a gap are untested, and on ten faces of other crystals ionisation energies were on average 0.8 eV too low in r²SCAN and 0.4 eV off in HSE06, and up to 1.7 and 1.1 too low."}, "notes": ["The slab was started in the crystal's magnetic order, and no other was tried at the face.", "The band edges are the crystal's own, and leave out the face's states in the gap, which either side may hold.", "The moments are sizes, for each element's outermost atoms, however deep those lie. Each is within a sphere whose radius is about 0.4 of its atom's shortest bond, so a change in that bond at the face changes the value by that alone.", "The cut breaks 23.7 Ba–O (2.91 Å), 3.0 In–O (2.15 Å) and 3.0 Ru–O (1.96 Å) bonds per nm², for the two new faces together.", "The slab's two sides differ, so its energy and stress are their means, and any pair of numbers is in the order of the terminations.", "The slab's atoms weren't shaken in DFT, so any distortion that orders the orbitals at the face may have been missed. In our tests with a U on six faces whose ions have a choice of orbitals, shaking lowered two surface energies, by 12 and 23%.", "The slab is bare and stoichiometric. A learned potential (PET-OMat) chose its cut and starting positions, from which r²SCAN relaxed it, with its middle held. A reconstruction may have been missed.", "The remaining notes are on the crystal's structure and ground state.", "r²SCAN can choose the wrong magnetic order, or give one to a crystal that really has none."], "caution": "The crystal's structure or ground state is in some doubt; see the notes after the results.", "values": {"mean_surface_energy_J_per_m2": 1.16, "ionisation_energy_eV": [3.31, 5.48], "electron_affinity_eV": [2.05, 4.22], "ionisation_energy_hse06_eV": [4.3, 6.41], "electron_affinity_hse06_eV": [1.74, 3.85], "filled_surface_states_above_valence_top_eV": 0.44, "empty_surface_states_below_conduction_bottom_eV": 0.28, "mean_tensile_surface_stress_averaged_over_directions_N_per_m": 1.9, "outer_atoms_move_out_from_slab_middle_A": [{"O": -0.01}, {"In": 0.0, "O": -0.03, "Ru": -0.12}], "moment_within_spheres_of_topmost_atoms_μB": [{"Ru": 1.55}, {"Ru": 1.37}], "their_moment_within_spheres_in_the_crystal_μB": [{"Ru": 1.56}, {"Ru": 1.56}]}, "structure": {"cell": {"a": 8.216}, "sites": [["Ba", "8c", 0.25, 0.25, 0.25], ["In", "4a", 0, 0, 0], ["Ru", "4b", 0.5, 0.5, 0.5], ["O", "24e", 0.2614, 0, 0]], "relaxed_in": "r²SCAN", "starting_structure": "a calculated one from the Alexandria database", "slab": {"atoms": 60, "thickness_A": 24.6, "surface_cell": {"a": 5.81, "b": 5.81, "gamma": 90.0}}}, "ground_state": {"method": "r²SCAN", "program": "dft", "energy_above_hull_meV_per_atom": 0, "magnetic_order": "antiferromagnetic"}, "notes_on_the_results": {"notes": ["The remaining notes are on the crystal's structure and ground state.", "Without a U, the gap in r²SCAN of a compound with moments on an open d shell can be several times too narrow.", "The ground state leaves out spin–orbit coupling, which is strong on Ru, and can change or remove the moments, and with them the order and any gap."]}, "run_times": {"this_property": ["The learned potential PET-OMat, first guess at the structure, which DFT may not use (20 atoms): 10 s on 4 vCPUs (AMD EPYC).", "The learned potential PET-OMat, screening and relaxations of candidate slabs, 4 runs: from 66 s (at most 96 atoms, 1 face) to 9.8 min (at most 200 atoms, 2 faces) on 16 vCPUs, summing to 17 min.", "r²SCAN single point, 15 runs (spin-polarised): from 23 s (40 atoms, 25 k-points, cell with vacuum) to 17 min (100 atoms, 60 k-points, cell with vacuum) on 16 vCPUs (AMD EPYC), summing to 62 min.", "r²SCAN single point, 5 runs (spin-polarised): from 18 s (20 atoms, 48 k-points) to 40 s (40 atoms, 9 k-points, cell with vacuum) on 4 vCPUs (AMD EPYC), summing to 2.2 min.", "r²SCAN relaxation in a fixed cell, 10 runs (spin-polarised, cell with vacuum): from 24 s (40 atoms, 9 k-points, 5 steps) to 11 min (100 atoms, 28 k-points, 6 steps) on 16 vCPUs (AMD EPYC), summing to 35 min.", "HSE06 single point with band energies (20 atoms, 32 k-points, bands at 1 k-point, spin-polarised): 34 s on 16 vCPUs (AMD EPYC).", "r²SCAN single point with band energies (20 atoms, 32 k-points, bands at 1 k-point, spin-polarised): 14 s on 4 vCPUs (AMD EPYC).", "r²SCAN single point with band energies, 3 runs (spin-polarised, cell with vacuum): from 88 s (60 atoms, 25 k-points, bands at 17 k-points) to 14 min (100 atoms, 60 k-points, bands at 18 k-points) on 16 vCPUs (AMD EPYC), summing to 18 min.", "HSE06 single point, 4 runs (spin-polarised, cell with vacuum): from 2.2 min (40 atoms, 9 k-points) to 8.6 min (60 atoms, 8 k-points) on 16 vCPUs (AMD EPYC), summing to 19 min.", "Together these used 41 vCPU-hours.", "These runs were for 4 cuts of its faces together."]}}